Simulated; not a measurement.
{"formula": "MnCuZn4", "space_group": "P4/mmm", "property": "orbital make-up of the electronic states", "method": {"name": "r²SCAN, with Löwdin's projections of the states", "program": "our DFT code", "known_error": "In our tests on 61 crystals, our DFT code and VASP agreed within 0.05 eV on a centre and 1 point on a share nine times in ten, but another choice of orbitals often changes a share by 10 to 60% of itself, and typically moves a centre by 0.1 eV, or by 0.3 for an early metal's d and 0.7 for a metal's p."}, "notes": ["Our DFT code projects the states on free atoms' orbitals, made orthogonal by Löwdin's method, and our own script averages over energy, so counts and shares are approximate.", "A shell's centre is the mean energy of the middle 80% of its filled states, over all its element's atoms, and its marks are the means around their 10% and 90% points. Its count includes its share of the bonds, so a formally empty shell has one too.", "In our tests against measurement (in arXiv:1505.05245 and arXiv:2007.11150), r²SCAN put the d states of Zn and Cd 1.6 to 3.2 eV too high.", "Energies are from the Fermi level, and states are counted down to −12 eV, or −17 for Zn 3d. A shell may have gaps between its marks, so its centre is a mean and needn't be a level. Weight in a distant band can pull a mark far out, and the centre too.", "Densities of states are of both spins, and are converged to about 5%, except beside narrow peaks and in dips. Those at the Fermi level are averaged over about 0.1 eV, so beside a steep edge they take in its tail.", "The remaining notes are on the crystal's structure and ground state.", "r²SCAN can give a metal moments that are too large, or that the real one lacks, and can choose the wrong order."], "caution": "Some of these results are doubtful; see the notes after them.", "structure": {"cell": {"a": 2.841, "c": 10.085}, "sites": [["Mn", "1a", 0, 0, 0], ["Cu", "1d", 0.5, 0.5, 0.5], ["Zn", "2g", 0, 0, 0.3476], ["Zn", "2h", 0.5, 0.5, 0.177]], "relaxed_in": "r²SCAN", "starting_structure": "a calculated one from the Alexandria database"}, "values": {"filled_shells": {"Mn 3d": {"electrons_per_atom": 5.8, "centre_eV": -3.17, "lower_mark_eV": -4.7, "upper_mark_eV": -1.3}, "Cu 3d": {"electrons_per_atom": 9.8, "centre_eV": -3.52, "lower_mark_eV": -4.7, "upper_mark_eV": -2.7}, "Zn 3d": {"electrons_per_atom": 10.0, "centre_eV": -7.88, "lower_mark_eV": -8.5, "upper_mark_eV": -7.3}}, "states_at_the_fermi_level_per_eV_per_atom": 0.31, "mean_states_per_eV_per_atom_in_ranges_from_the_fermi_level": {"−1.5 to 0 eV": 0.31, "−0.3 to 0 eV": 0.27, "0 to 0.3 eV": 0.41, "0 to 1.5 eV": 0.31}, "shares_at_the_fermi_level_percent": {"Mn 3d": 36, "Cu 3d": 3, "Zn 3d": 2, "the rest": 60}, "states_at_the_fermi_level_per_eV_per_atom_of_its_element": {"Mn 3d": 0.66, "Cu 3d": 0.056, "Zn 3d": 0.007}}, "ground_state": {"method": "r²SCAN", "program": "our DFT code", "energy_above_hull_meV_per_atom": 39, "magnetic_order": "ferromagnetic"}, "notes_on_the_results": {"notes": ["Within 1.5 eV of the Fermi level the density of states, per eV and atom and averaged over about 0.1 eV, is highest (0.44) at the upper end of that range. Within 1.5 eV of the Fermi level it is lowest (0.22) at +0.85 eV.", "The rest of the states lies in shells that aren't named, such as most elements' outer s, or in no orbital, as between the atoms. At the Fermi level it is so large that the named shells are a poor description. Most metals' empty p shells aren't projected on, so their neighbours' counts and shares take in part of that weight."]}, "run_times": {"this_property": ["Our DFT code, r²SCAN single point with density of states (6 atoms, 576 k-points, 3,703-point k-mesh for the density of states, spin-polarised): 25 s on 16 vCPUs (AMD EPYC)."]}}